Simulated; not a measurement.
{"formula": "Pd2Ag", "space_group": "I4/mmm", "property": "surface energy and work function", "of": {"face": "(1 0 3)", "termination": "Pd2Ag, with Pd2Ag at 2.29 Å beneath it as cut"}, "method": {"name": "r²SCAN on a slab", "program": "dft", "known_error": "In our r²SCAN tests, work functions were 0.2 eV too low on average and up to 0.7 (37 faces of 16 crystals), and five elements' mean surface energies within 21% of measurement; compounds' are untested."}, "notes": ["The surface stress is rough: in our test on one face of a metal, it went from 0.8 to 1.9 N/m with the mesh and the thickness.", "The cut breaks 19.5 Pd–Ag (2.85 Å), 19.5 Pd–Pd (2.78 Å) and 4.9 Ag–Ag (2.78 Å) bonds per nm², for the two new faces together.", "The slab is bare and stoichiometric. A learned potential (PET-OMat) chose its cut and starting positions, from which r²SCAN relaxed it. A reconstruction may have been missed, and no other thickness was tried."], "structure": {"cell": {"a": 2.775, "c": 12.18}, "sites": [["Pd", "4e", 0, 0, 0.3306], ["Ag", "2a", 0, 0, 0]], "relaxed_in": "r²SCAN", "starting_structure": "a calculated one from the Alexandria database", "slab": {"atoms": 21, "thickness_A": 16.0, "surface_cell": {"a": 2.78, "b": 7.51, "gamma": 100.7}}}, "values": {"surface_energy_J_per_m2": 1.33, "work_function_eV": 5.01, "tensile_surface_stress_averaged_over_directions_N_per_m": 2.0, "outer_atoms_move_out_from_slab_middle_A": {"Pd": -0.05, "Ag": 0.07}}, "ground_state": {"method": "r²SCAN", "program": "dft", "energy_above_hull_meV_per_atom": 12, "magnetic_order": "none"}, "run_times": {"this_property": ["The learned potential PET-OMat, first guess at the structure, which DFT may not use (3 atoms): 8 s on 4 vCPUs (AMD EPYC).", "The learned potential PET-OMat, screening and relaxations of candidate slabs, 3 runs (at most 112 atoms): from 19 s (1 face) to 66 s (13 faces) on 16 vCPUs, summing to 1.9 min.", "r²SCAN relaxation in a fixed cell, 3 runs (cell with vacuum): from 36 s (21 atoms, 65 k-points, 4 steps) to 73 s (36 atoms, 39 k-points, 3 steps) on 16 vCPUs (Intel Xeon), summing to 2.6 min.", "r²SCAN relaxation in a fixed cell (9 atoms, 169 k-points, cell with vacuum, 4 steps): 63 s on 4 vCPUs (Intel Xeon).", "r²SCAN single point, 3 runs (cell with vacuum): from 60 s (18 atoms, 180 k-points) to 1.8 min (36 atoms, 100 k-points) on 16 vCPUs (Intel Xeon), summing to 4.4 min.", "r²SCAN single point, 5 runs: from 79 s (3 atoms, 4,400 k-points) to 2.5 min (3 atoms, 4,640 k-points) on 4 vCPUs (Intel Xeon), summing to 9.1 min.", "Together these used 3.1 vCPU-hours.", "These runs were for 4 cuts of its faces together."]}}